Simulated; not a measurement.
{"formula": "HfFeB4", "space_group": "Pbam", "property": "relaxed structure and formation energy", "method": {"name": "r²SCAN", "program": "dft", "known_error": "On magnetic metals in our tests, it missed measured formation enthalpies by 0.08 eV per atom and volumes by 2% on average. Its competing phases and elements may have used any of our builds. Put on one zero, their energies agreed within 0.13 meV per atom in nine of ten, but about one magnetic run in fifty ended in another state."}, "notes": ["A learned potential took the relaxation's first steps, and DFT finished it. No distortion of lower symmetry was looked for, except any that an order of spins or orbitals brings, so the crystal may be unstable against one.", "The values with spin–orbit coupling rest on a further run, with no atom moved and the spins started along c. All the others leave it out.", "The hull is built from a list of measured and predicted phases of these elements, in the same method. Most of those were relaxed by a learned potential and then loosely by DFT, which in a few left the potential's cell as it was.", "In our tests the cohesive energies of 22 transition metals missed by 0.4 eV per atom on average, and a compound carries its elements' errors in proportion.", "The states at the Fermi level are averaged over about 0.1 eV.", "A label such as B1 counts that element's sites, in the structure's order.", "The formation energy is relative to hcp Hf, ferromagnetic bcc Fe and α-rhombohedral B.", "Our list of phases has no other structure of this formula, so none was compared.", "r²SCAN puts the magnetic metals Cr, Fe and Co too low in energy beside many of their compounds, so one that has been made can seem unstable, most of all where that element is among its competing phases. In our tests, the formation energies of CoSb, Co₂P, Zr₂Co, HfCo₂, FeGe, FeSi and Cr₃Si lay about 0.1 to 0.2 eV per atom above measured ones, but those of Pt's alloys with Cr or Fe (CrPt₃, FePt, FePt₃ and Fe₃Pt) lay about as far below.", "r²SCAN can give a metal moments that are too large, or that the real one lacks, and can choose the wrong order."], "structure": {"cell": {"a": 5.734, "b": 11.118, "c": 3.245}, "sites": [["Hf", "4g", 0.1278, 0.151, 0], ["Fe", "4g", 0.1331, 0.4099, 0], ["B", "4h", 0.0241, 0.6934, 0.5], ["B", "4h", 0.1149, 0.5475, 0.5], ["B", "4h", 0.1338, 0.9679, 0.5], ["B", "4h", 0.211, 0.8135, 0.5]], "relaxed_in": "r²SCAN", "before_relaxation": {"source": "a calculated one from the Alexandria database", "space_group": "Pbam", "cell": {"a": 5.744, "b": 11.141, "c": 3.242}, "sites": [["Hf", "4g", 0.1288, 0.1498, 0], ["Fe", "4g", 0.1345, 0.4091, 0], ["B", "4h", 0.0246, 0.6935, 0.5], ["B", "4h", 0.1139, 0.5473, 0.5], ["B", "4h", 0.134, 0.9679, 0.5], ["B", "4h", 0.2111, 0.8135, 0.5]]}}, "values": {"formation_energy_eV_per_atom": -0.609, "energy_above_hull_meV_per_atom": 14, "cohesive_energy_eV_per_atom": 6.57, "band_gap_eV": 0.0, "states_at_fermi_level_per_eV_per_atom": 0.25, "unenhanced_sommerfeld_coefficient_mJ_per_K2_per_mol_of_atoms": 0.59, "density_g_per_cm3": 8.91, "volume_Å3_per_atom": 8.62, "magnetic_order": "antiferromagnetic", "kind_of_order_is_decided_in_this_method": true, "net_moment_μB_per_formula_unit": 0.0, "formation_energy_with_spin_orbit_eV_per_atom": -0.607, "band_gap_with_spin_orbit_eV": 0.0, "states_at_fermi_level_with_spin_orbit_per_eV_per_atom": 0.25, "dimensions_of_bonding": 3, "is_polar": false, "nearest_neighbours_Å": {"B–B": 1.69, "Fe–B": 2.14, "Hf–B": 2.48}, "neighbours": {"Hf": "14 B at 2.48 to 2.62 Å, 4 Fe at 2.88 to 3.01 Å and 5 Hf (2 at 3.25, 2 at 3.61 and 1 at 3.66 Å)", "Fe": "10 B at 2.14 to 2.23 Å, 1 Fe at 2.52 Å and 4 Hf at 2.88 to 3.01 Å", "B1": "3 B (1 at 1.70, 1 at 1.71 and 1 at 1.80 Å), 2 Fe at 2.18 Å and 4 Hf (2 at 2.53 and 2 at 2.62 Å)", "B2": "3 B (2 at 1.69 and 1 at 1.70 Å), 4 Fe (2 at 2.21 and 2 at 2.23 Å) and 2 Hf at 2.48 Å", "B3": "3 B (2 at 1.69 and 1 at 1.77 Å), 2 Fe at 2.20 Å and 4 Hf (2 at 2.58 and 2 at 2.60 Å)", "B4": "3 B (1 at 1.71, 1 at 1.77 and 1 at 1.80 Å), 2 Fe at 2.14 Å and 4 Hf (2 at 2.56 and 2 at 2.60 Å)"}, "lowest_mixture_of_other_formulas": [{"formula": "HfB2", "space_group": "P6/mmm", "share_of_atoms": 0.5, "formation_energy_eV_per_atom": -1.07, "structure_is_from": "the Materials Project"}, {"formula": "FeB", "space_group": "Cmcm", "share_of_atoms": 0.333, "formation_energy_eV_per_atom": -0.265, "structure_is_from": "the Materials Project"}, {"formula": "B", "share_of_atoms": 0.167}], "energy_above_that_mixture_meV_per_atom": 14}, "notes_on_the_results": {"notes": ["The relaxed crystal is itself among the listed phases, one from OQMD."]}, "run_times": {"relaxation_and_ground_state": ["The learned potential PET-OMat, first guess at the structure, which DFT may not use (24 atoms): 8 s on 4 vCPUs (Intel Xeon).", "r²SCAN single point, 3 runs (24 atoms): from 16 s (144 k-points, light settings) to 49 s (40 k-points, spin-polarised) on 4 vCPUs (Intel Xeon), summing to 1.7 min.", "r²SCAN single point, 19 runs (spin-polarised): from 12 s (24 atoms, 198 k-points, light settings) to 2.7 min (48 atoms, 240 k-points) on 16 vCPUs, summing to 14 min.", "r²SCAN relaxation, 5 runs (spin-polarised): from 29 s (24 atoms, 180 k-points, 5 steps) to 78 s (48 atoms, 100 k-points, 5 steps) on 16 vCPUs, summing to 5.0 min.", "r²SCAN single point, 7 runs (spin-polarised, light settings): from 94 s (24 atoms, 144 k-points) to 4.2 min (48 atoms, 72 k-points) on 16 vCPUs, summing to 21 min.", "r²SCAN single point with band energies (48 atoms, 240 k-points, bands at 129 k-points, spin-polarised): 3.6 min on 16 vCPUs (AMD EPYC).", "r²SCAN single point with density of states (48 atoms, 75 k-points, 600-point k-mesh for the density of states, spin-polarised): 3.3 min on 16 vCPUs (Intel Xeon).", "r²SCAN+SOC single point with density of states (48 atoms, 75 k-points, 600-point k-mesh for the density of states): 7.7 min on 16 vCPUs (AMD EPYC).", "Together these used 15 vCPU-hours."]}}